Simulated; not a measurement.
{"material": "amorphous SiO₂/largely crystalline HfO₂ with an oxide layer of Ti", "family": "dipole layers between amorphous silica and largely crystalline hafnia", "design": {"dopant": "Ti", "codopant": null, "share": 50}, "added_cations_1e14_per_cm2": {"Ti": 7.26}, "method": "Learned potentials made this structure. NEP89 quenched the two films, and PET-MAD relaxed them, and then, with every mass set to 25 u, melted the middle of the stack at 5000 K, held it at 3200 K for 4.5 ps, cooled it to 1400 K in 9 ps and then to 100 K, and relaxed it. r²SCAN at 500 eV (PAW, Γ point, dipole correction) then relaxed it for up to 12 steps, towards 0.12 eV/Å. Atoms tagged 0 stayed where the potentials put them, and those tagged 2 moved as one body. The undoped stacks' and crystalline oxides' values were calculated beforehand in the DFT code, with the same PAW files. A threshold shift is the vacuum step of a blank, which is the same stack with a layer of HfO₂, less this stack's.", "check_against_measurements": "This method missed its check: for six elements, differences between mean shifts were 0.32 V off, where 0.25 was allowed and predicting no change gives 0.44. That supports a large change's direction, and not its size. The other quantities are unchecked. Measured with Ti alone, in other stacks: about +0.25 V for 1 nm of its oxide (Maeng et al., Applied Physics Letters 96, 082905, 2010).", "limits": "There is no silicon channel, gate metal or fixed charge, and the layer was put at the interface by hand. The potentials have no explicit long-range electrostatics. PET-MAD's energies favour large dipoles more than r²SCAN's do, so it probably exaggerates differences between layers. The slab's free faces can set its gap. The melt's height is fixed by an assumed volume for each oxide, which the added thickness mostly repeats.", "note": "This is one small glass. Its step scatters from glass to glass by 0.6 to 1.2 V, depending on the layer, so only the mean of many is a prediction. A state's shares are as the DFT code divides it among the atoms, and another division would give other shares.", "zero_of_the_shifts": "The blank only adds HfO₂ to HfO₂, which should shift nothing, yet its vacuum step lies 0.26 ± 0.05 V from that of the stack with no layer, for an unknown cause. So the zero of these shifts is unsure by about that much, and those from the blank were mostly more negative than the measured ones. This layer's mean shift is negative from the blank and positive from the stack with no layer, so the calculation doesn't show which way it moves a threshold.", "threshold_shift_of_all_cells_V": {"mean": -0.029, "standard_error": 0.062, "cells": 127, "mean_from_the_stack_with_no_layer": 0.234}, "r2SCAN": {"vacuum_step_hafnia_less_silica_eV": -0.675, "slab_gap_eV": 2.142, "highest_filled_state_shares": {"O": 0.93, "Si": 0.0, "Hf": 0.07, "Ti": 0.0}, "lowest_empty_state_shares": {"O": 0.21, "Si": 0.01, "Hf": 0.01, "Ti": 0.77}, "threshold_shift_V": -1.147, "largest_force_left_eV_per_angstrom": 0.106, "dopants": {"Ti": {"effective_coordination_number": 4.43, "oxygen_bond_angstrom": 1.864, "share_of_its_oxygens_on_Si": 0.31, "share_of_its_oxygens_on_Hf": 0.54}}, "Si_O_Si_bridges": 43, "oxygens_on_one_Si": 10, "O_O_bonds": 0}, "structure_from_the_learned_potentials": {"cell_angstrom": [10.5, 10.5, 29.0], "elements": "O O Si O O O O O O Si Si Si Si O O Si O Si O O O Si Si O O Si O O Si O O O O Si O Si Si O O Si O O O O O O O O Si O O O Si O O O O Si Si Si Si O Si Si O O O O O Si O O Hf O O Hf O Hf Hf O O O Hf Hf O O Hf O Hf O Hf O O O Hf O Hf O O O O O Hf O O O O O O O O O O O O O O O O Hf O O Hf Hf O O O Hf O O Hf Hf O O O Hf O O Hf Hf O Hf Hf Hf O O O O Ti O Ti O O Ti Ti O O O O Ti O Ti O O Ti O O Ti", "tags": "110010010100100011101110111010101001111001101001011001010110000100111010212121212121211122222212111112212222111211112111111211222211222212212122111111111111111111111111", "positions_angstrom": [[6.417, 8.149, 16.567], [4.27, 8.4, 9.921], [0.344, 5.976, 6.223], [9.718, 9.804, 5.412], [5.073, 4.552, 10.511], [4.152, 6.838, 7.91], [7.251, 0.693, 5.296], [9.624, 3.893, 11.358], [0.529, 8.757, 7.53], [6.536, 9.783, 12.953], [0.458, 9.596, 8.902], [3.5, 6.407, 6.483], [5.582, 5.364, 11.806], [6.832, 5.11, 6.773], [0.654, 3.058, 7.954], [5.507, 4.121, 6.641], [7.106, 10.342, 9.75], [8.115, 9.319, 10.505], [7.796, 5.597, 9.11], [6.113, 8.684, 7.915], [1.315, 2.591, 10.428], [5.624, 3.28, 9.677], [8.061, 6.378, 10.478], [4.323, 5.068, 6.026], [1.489, 9.184, 10.099], [2.005, 9.83, 11.537], [5.288, 4.491, 13.134], [5.189, 3.599, 8.149], [0.365, 2.085, 9.235], [5.562, 2.706, 5.769], [7.178, 5.706, 11.674], [8.28, 10.356, 7.499], [9.363, 1.877, 9.823], [6.818, 10.139, 8.182], [4.544, 0.043, 5.379], [4.524, 1.066, 11.5], [7.969, 1.616, 13.765], [9.46, 5.421, 15.326], [9.573, 9.348, 9.807], [5.759, 1.071, 5.933], [3.595, 9.379, 7.53], [2.74, 8.47, 12.123], [7.2, 3.173, 10.037], [9.48, 6.137, 7.152], [4.559, 1.992, 12.81], [8.721, 3.647, 7.503], [3.735, 7.748, 5.521], [3.035, 0.501, 11.24], [0.486, 8.895, 5.896], [0.825, 10.264, 12.53], [7.47, 7.859, 10.289], [1.92, 6.02, 6.7], [4.563, 8.34, 8.334], [8.516, 7.804, 17.946], [1.916, 9.595, 5.451], [4.681, 6.709, 11.863], [0.292, 7.362, 5.326], [3.541, 7.48, 11.043], [4.019, 3.446, 13.274], [8.717, 0.44, 6.028], [3.476, 9.358, 5.902], [0.119, 4.393, 5.744], [10.071, 3.192, 6.738], [8.54, 2.802, 10.876], [9.642, 1.796, 6.026], [0.574, 0.648, 8.526], [2.276, 6.584, 10.524], [4.938, 1.894, 10.181], [6.87, 0.456, 14.035], [8.234, 5.179, 7.64], [7.957, 9.555, 12.125], [5.866, 0.78, 7.529], [6.677, 5.927, 22.178], [7.766, 5.224, 17.671], [4.928, 7.041, 21.887], [3.154, 6.908, 18.541], [6.675, 4.554, 23.65], [4.908, 4.273, 19.517], [1.429, 3.264, 23.278], [3.354, 8.52, 19.679], [3.179, 4.555, 23.648], [6.788, 0.311, 20.096], [8.428, 8.514, 23.274], [3.199, 1.759, 18.456], [1.43, 9.769, 21.691], [6.525, 8.412, 19.306], [8.564, 3.92, 16.212], [8.994, 8.876, 15.078], [3.176, 5.927, 22.175], [3.177, 9.804, 23.65], [10.178, 0.681, 22.174], [10.178, 4.557, 23.65], [3.178, 2.114, 23.704], [6.678, 7.364, 23.702], [1.398, 9.466, 19.596], [1.429, 4.518, 21.694], [0.442, 6.33, 14.485], [3.254, 3.161, 19.935], [4.29, 3.418, 17.649], [4.98, 6.107, 18.168], [4.628, 0.432, 17.995], [8.426, 4.519, 21.695], [8.428, 3.263, 23.277], [10.181, 0.425, 19.919], [10.178, 2.115, 23.702], [3.177, 7.363, 23.7], [4.928, 1.792, 21.887], [10.178, 7.366, 23.702], [3.616, 3.309, 14.832], [1.622, 8.139, 17.837], [1.208, 0.131, 15.175], [8.426, 9.768, 21.69], [8.54, 2.843, 17.938], [8.711, 10.389, 17.725], [9.405, 0.842, 14.143], [3.103, 0.499, 20.078], [8.427, 7.043, 21.886], [10.192, 5.496, 19.944], [6.862, 5.858, 19.984], [8.367, 4.208, 19.556], [10.228, 2.61, 16.152], [1.552, 0.183, 17.847], [10.166, 1.697, 18.313], [6.677, 0.678, 22.177], [0.991, 8.218, 15.203], [3.081, 5.727, 20.105], [10.177, 9.807, 23.643], [1.429, 8.514, 23.274], [4.927, 9.765, 21.693], [1.429, 1.795, 21.887], [8.512, 9.403, 19.602], [1.32, 4.303, 19.578], [4.929, 4.516, 21.692], [6.678, 2.114, 23.703], [6.678, 9.805, 23.649], [4.928, 8.511, 23.276], [2.17, 5.283, 17.819], [8.427, 1.794, 21.886], [3.177, 0.678, 22.178], [3.488, 4.717, 16.203], [1.427, 7.044, 21.885], [5.074, 9.879, 19.585], [10.177, 5.929, 22.178], [4.929, 3.262, 23.276], [1.952, 5.454, 15.183], [10.115, 3.034, 19.825], [2.825, 3.908, 12.294], [0.79, 5.562, 12.574], [8.139, 8.973, 16.65], [7.748, 2.859, 14.762], [10.476, 9.415, 14.034], [4.64, 6.209, 15.481], [10.48, 7.88, 12.961], [5.099, 7.914, 15.325], [1.944, 9.288, 16.449], [10.236, 8.454, 19.866], [5.925, 8.539, 13.795], [6.56, 3.318, 19.735], [0.73, 2.794, 13.401], [0.702, 6.972, 11.444], [1.409, 2.73, 18.146], [1.023, 3.691, 11.878], [7.997, 2.005, 12.204], [5.439, 10.285, 11.883], [0.397, 1.733, 14.756], [9.679, 6.553, 10.625], [3.644, 8.833, 16.049], [6.828, 6.763, 18.381]]}, "structure_after_r2SCAN": {"cell_angstrom": [10.5, 10.5, 29.0], "elements": "O O Si O O O O O O Si Si Si Si O O Si O Si O O O Si Si O O Si O O Si O O O O Si O Si Si O O Si O O O O O O O O Si O O O Si O O O O Si Si Si Si O Si Si O O O O O Si O O Hf O O Hf O Hf Hf O O O Hf Hf O O Hf O Hf O Hf O O O Hf O Hf O O O O O Hf O O O O O O O O O O O O O O O O Hf O O Hf Hf O O O Hf O O Hf Hf O O O Hf O O Hf Hf O Hf Hf Hf O O O O Ti O Ti O O Ti Ti O O O O Ti O Ti O O Ti O O Ti", "tags": "110010010100100011101110111010101001111001101001011001010110000100111010212121212121211122222212111112212222111211112111111211222211222212212122111111111111111111111111", "positions_angstrom": [[6.916, 8.459, 16.506], [4.359, 8.399, 9.927], [0.344, 5.976, 6.223], [9.718, 9.804, 5.412], [5.2, 4.712, 10.447], [4.152, 6.838, 7.91], [7.251, 0.693, 5.296], [9.748, 4.034, 11.195], [0.529, 8.757, 7.53], [6.728, 9.998, 12.981], [0.458, 9.596, 8.902], [3.5, 6.407, 6.483], [5.689, 5.41, 11.817], [6.832, 5.11, 6.773], [0.654, 3.058, 7.954], [5.507, 4.121, 6.641], [7.113, 10.364, 9.741], [8.142, 9.37, 10.505], [7.838, 5.666, 9.105], [6.113, 8.684, 7.915], [1.411, 2.599, 10.398], [5.71, 3.388, 9.673], [8.13, 6.432, 10.484], [4.323, 5.068, 6.026], [1.502, 9.17, 10.094], [2.147, 9.886, 11.448], [5.391, 4.43, 13.072], [5.189, 3.599, 8.149], [0.416, 2.089, 9.242], [5.562, 2.706, 5.769], [7.29, 5.737, 11.704], [8.28, 10.356, 7.499], [9.425, 1.893, 9.856], [6.818, 10.139, 8.182], [4.544, 0.043, 5.379], [4.587, 1.141, 11.501], [8.23, 1.824, 13.795], [10.03, 5.565, 15.35], [9.584, 9.367, 9.784], [5.759, 1.071, 5.933], [3.595, 9.379, 7.53], [2.89, 8.566, 12.102], [7.293, 3.258, 10.002], [9.48, 6.137, 7.152], [4.376, 1.98, 12.857], [8.721, 3.647, 7.503], [3.735, 7.748, 5.521], [3.213, 0.468, 10.999], [0.486, 8.895, 5.896], [1.047, 10.463, 12.458], [7.496, 7.903, 10.348], [1.92, 6.02, 6.7], [4.563, 8.34, 8.334], [9.108, 8.254, 17.817], [1.916, 9.595, 5.451], [4.785, 6.751, 11.944], [0.292, 7.362, 5.326], [3.657, 7.504, 11.085], [4.033, 3.511, 13.257], [8.717, 0.44, 6.028], [3.476, 9.358, 5.902], [0.119, 4.393, 5.744], [10.071, 3.192, 6.738], [8.64, 2.913, 10.844], [9.642, 1.796, 6.026], [0.574, 0.648, 8.526], [2.389, 6.624, 10.559], [5.046, 2.046, 10.264], [7.124, 0.657, 14.059], [8.234, 5.179, 7.64], [8.089, 9.699, 12.103], [5.866, 0.78, 7.529], [7.291, 6.504, 22.066], [8.279, 5.66, 17.557], [5.543, 7.617, 21.775], [3.737, 7.447, 18.339], [7.29, 5.131, 23.538], [5.444, 4.806, 19.411], [2.044, 3.84, 23.166], [3.92, 9.044, 19.486], [3.793, 5.131, 23.537], [7.379, 0.845, 19.979], [9.043, 9.09, 23.162], [3.786, 2.229, 18.321], [2.045, 10.346, 21.58], [7.125, 8.981, 19.115], [8.922, 4.202, 16.18], [9.342, 9.159, 15.008], [3.791, 6.504, 22.064], [3.792, 10.381, 23.538], [10.792, 1.257, 22.062], [10.792, 5.134, 23.539], [3.793, 2.69, 23.593], [7.293, 7.94, 23.591], [1.927, 9.947, 19.536], [2.044, 5.095, 21.582], [0.877, 6.571, 14.421], [3.814, 3.672, 19.804], [4.887, 3.87, 17.532], [5.585, 6.609, 18.136], [5.216, 0.908, 17.842], [9.041, 5.095, 21.584], [9.043, 3.84, 23.166], [10.81, 0.948, 19.812], [10.793, 2.692, 23.59], [3.792, 7.94, 23.589], [5.543, 2.369, 21.776], [10.793, 7.943, 23.59], [3.639, 3.45, 14.83], [1.963, 8.528, 17.851], [1.559, 0.366, 15.096], [9.041, 10.345, 21.578], [9.064, 3.281, 17.943], [9.277, 10.849, 17.618], [9.685, 1.077, 14.135], [3.728, 1.032, 19.962], [9.042, 7.62, 21.775], [10.815, 6.03, 19.828], [7.568, 6.463, 19.901], [8.967, 4.743, 19.48], [10.614, 2.873, 16.085], [2.14, 0.567, 17.716], [10.748, 2.198, 18.216], [7.292, 1.254, 22.066], [1.372, 8.479, 15.179], [3.67, 6.275, 19.958], [10.792, 10.383, 23.532], [2.044, 9.09, 23.162], [5.542, 10.342, 21.581], [2.044, 2.372, 21.775], [9.051, 9.93, 19.52], [1.92, 4.823, 19.461], [5.543, 5.093, 21.58], [7.293, 2.69, 23.592], [7.293, 10.381, 23.537], [5.543, 9.088, 23.165], [2.765, 5.759, 17.654], [9.042, 2.371, 21.775], [3.792, 1.254, 22.066], [3.903, 4.995, 16.075], [2.042, 7.62, 21.774], [5.657, 10.401, 19.463], [10.792, 6.506, 22.066], [5.543, 3.839, 23.164], [2.563, 5.924, 14.92], [10.742, 3.568, 19.7], [2.93, 4.068, 12.218], [0.877, 5.688, 12.54], [8.589, 9.426, 16.607], [8.053, 3.072, 14.795], [10.836, 9.631, 14.025], [5.29, 6.302, 15.426], [10.773, 8.055, 12.943], [5.546, 8.05, 15.394], [2.348, 9.557, 16.441], [10.755, 8.98, 19.842], [6.13, 8.744, 13.815], [7.137, 3.928, 19.68], [0.846, 2.998, 13.284], [0.783, 7.091, 11.406], [2.001, 3.203, 17.967], [1.141, 3.845, 11.75], [8.152, 2.214, 12.235], [5.593, 10.46, 11.943], [0.711, 1.959, 14.692], [9.738, 6.657, 10.618], [4.043, 8.747, 16.328], [7.427, 7.223, 18.267]]}, "run_times": ["melt and quench of 2 cells with the learned potential PET-MAD, 64 runs (168 atoms): 2,288 to 5,323 s each on 4 vCPUs (AMD EPYC, Intel Xeon).", "r²SCAN relaxation, 128 runs (168 atoms): 71 to 881 s each on 16 vCPUs (AMD EPYC, Intel Xeon).", "HSE06 single point, 4 runs (168 atoms): 429 to 846 s each on 16 vCPUs (AMD EPYC, Intel Xeon)."]}